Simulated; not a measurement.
{"formula": "CaZn3O4", "space_group": "Amm2", "property": "orbital make-up of the electronic states", "method": {"name": "r²SCAN, with Löwdin's projections of the states", "program": "our DFT code", "known_error": "In our tests on 61 crystals, our DFT code and VASP agreed within 0.05 eV on a centre and 1 point on a share nine times in ten, but another choice of orbitals often changes a share by 10 to 60% of itself, and typically moves a centre by 0.1 eV, or by 0.3 for an early metal's d and 0.7 for a metal's p."}, "notes": ["Our DFT code projects the states on free atoms' orbitals, made orthogonal by Löwdin's method, and our own script averages over energy, so counts and shares are approximate.", "A shell's centre is the mean energy of the middle 80% of its filled states, over all its element's atoms, and its marks are the means around their 10% and 90% points. Its count includes its share of the bonds, so a formally empty shell has one too.", "What a shell has below the lowest energy that is counted, as in the 2s bands of N, O and F, is left out, so its count can be short.", "In our tests against measurement (in arXiv:1505.05245 and arXiv:2007.11150), r²SCAN put the d states of Zn and Cd 1.6 to 3.2 eV too high.", "Energies are from the valence-band top, and states are counted down to −12 eV, or −17 for Zn 3d. A shell may have gaps between its marks, so its centre is a mean and needn't be a level. Weight in a distant band can pull a mark far out, and the centre too.", "The shares of the highest filled and the lowest empty state are means over any states that are degenerate with them. Those within 0.3 eV can differ, since a flatter band nearby can outweigh that state.", "The empty d shell of Ca is projected on for the shares, and not for the counts.", "The d shell of Ca is wide enough to take in part of the neighbours' states, so its weight in the filled states can be too high.", "The remaining notes are on the crystal's structure and ground state.", "The gap of an oxide of Zn, Cd, In or tetravalent Sn in r²SCAN is often half the real one."], "caution": "Some of these results are doubtful; see the notes after them.", "values": {"filled_shells": {"Zn 3d": {"electrons_per_atom": 9.9, "centre_eV": -4.7, "lower_mark_eV": -5.5, "upper_mark_eV": -2.5}, "O 2p": {"electrons_per_atom": 5.4, "centre_eV": -2.27, "lower_mark_eV": -5.3, "upper_mark_eV": -0.5}}, "shares_within_0.3_eV_of_the_valence_band_top_percent": {"O 2p": 79, "Zn 3d": 17, "Ca 3d": 2, "the rest": 2}, "shares_within_0.3_eV_of_the_conduction_band_bottom_percent": {"O 2p": 10, "Zn 3d": 1, "the rest": 89}, "shares_of_the_highest_filled_state_percent": {"O 2p": 81, "Zn 3d": 17, "Ca 3d": 1, "the rest": 2}, "shares_of_the_lowest_empty_state_percent": {"O 2p": 4, "Zn 3d": 1, "the rest": 95}}, "structure": {"cell": {"a": 3.318, "b": 7.494, "c": 8.043}, "sites": [["Ca", "2a", 0, 0, 0], ["Zn", "2a", 0, 0, 0.3939], ["Zn", "4e", 0.5, 0.202, 0.6757], ["O", "2b", 0.5, 0, 0.2429], ["O", "2b", 0.5, 0, 0.8198], ["O", "4d", 0, 0.2042, 0.5461]], "relaxed_in": "r²SCAN", "starting_structure": "a calculated one from the Alexandria database"}, "ground_state": {"method": "r²SCAN", "program": "our DFT code", "energy_above_hull_meV_per_atom": 97, "magnetic_order": "none"}, "notes_on_the_results": {"notes": ["The rest of the states lies in shells that aren't named, such as most elements' outer s, or in no orbital, as between the atoms. At the conduction-band bottom it is so large that the named shells are a poor description. Most metals' empty p shells aren't projected on, so their neighbours' counts and shares take in part of that weight."]}, "run_times": {"this_property": ["Our DFT code, r²SCAN single point with density of states, 2 runs (8 atoms, 200 k-points, 1,700-point k-mesh for the density of states): 14 to 15 s each on 16 vCPUs (AMD EPYC).", "Of these, the runs added for the analysis of the shells (methods run: r²SCAN) used 4.0 vCPU-minutes.", "Of these, the runs added for the analysis of the band edges (methods run: r²SCAN) used 3.7 vCPU-minutes.", "A calculation may also rest on runs that weren't added for it."]}}